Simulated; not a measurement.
{"formula": "Mo4ZnAlC2", "space_group": "P-6m2", "property": "electric field gradients and quadrupole couplings", "method": {"name": "r²SCAN", "program": "dft", "known_error": "In our tests on 74 crystals, 83 quadrupole couplings of various elements lay typically 10% from the measured ones, and within 25% four times in five, though small ones can be far off."}, "notes": ["The gradients are for atoms at rest. Vzz is the tensor's principal value of largest size. A coupling is the size of eQVzz/h, for the isotope's tabulated quadrupole moment Q (Stone, IAEA, INDC(NDS)-0833, 2021). A site's number counts its element's sites in the structure's order."], "caution": "Some of these results are doubtful; see the notes after them.", "structure": {"cell": {"a": 3.024, "c": 13.348}, "sites": [["Mo", "2g", 0, 0, 0.3388], ["Mo", "2h", "1/3", "2/3", 0.1622], ["Zn", "1a", 0, 0, 0], ["Al", "1d", "1/3", "2/3", 0.5], ["C", "2i", "2/3", "1/3", 0.2491]], "relaxed_in": "r²SCAN", "starting_structure": "a calculated one from the Open Quantum Materials Database"}, "values": {"sites": {"Mo1": {"Vzz_1e21_V_per_m2": 1.52, "asymmetry": 0.0, "isotope": "95Mo", "quadrupole_coupling_size_MHz": 0.808, "highest_NQR_line_MHz": 0.242}, "Mo2": {"Vzz_1e21_V_per_m2": 2.38, "asymmetry": 0.0, "isotope": "95Mo", "quadrupole_coupling_size_MHz": 1.27, "highest_NQR_line_MHz": 0.38}, "Zn": {"Vzz_1e21_V_per_m2": -5.56, "asymmetry": 0.0, "isotope": "67Zn", "quadrupole_coupling_size_MHz": 16.4, "highest_NQR_line_MHz": 4.92}, "Al": {"Vzz_1e21_V_per_m2": -3.9, "asymmetry": 0.0, "Vzz_axis": "along c", "isotope": "27Al", "quadrupole_coupling_size_MHz": 13.8, "highest_NQR_line_MHz": 4.15}, "C": {"Vzz_1e21_V_per_m2": -0.02}}}, "ground_state": {"method": "r²SCAN", "program": "dft", "energy_above_hull_meV_per_atom": 97, "magnetic_order": "none"}, "notes_on_the_results": {"notes": ["By Löwdin's projections, Al's p orbital along the axis of Vzz holds 0.93 electrons, and the two across it 0.66 each on average. These counts move charge from anions to cations, so they compare only between sites with like neighbours, and to about 0.03 electron. In our tests such counts followed large changes of a gradient, but not always those of about 10%.", "At Mo1, Mo2, Zn and C, a coarser mesh of k-points may change the gradient by up to a quarter, or by 0.04 × 10²¹ V/m² where it is small.", "At C the asymmetry comes out as 0.00. Only Vzz is given as a value, and it shows only that the gradient is near zero, since in a metal so small a one may be mostly the k-mesh's noise."]}, "run_times": {"this_property": ["r²SCAN single point with electric field gradients (8 atoms, 4,374 k-points): 15 s on 16 vCPUs (AMD EPYC).", "r²SCAN single point with electric field gradients (8 atoms, 2,205 k-points): 36 s on 4 vCPUs (AMD EPYC).", "r²SCAN single point (8 atoms, 1,024 k-points): 33 s on 4 vCPUs (AMD EPYC).", "Together these used 8.6 vCPU-minutes."]}}